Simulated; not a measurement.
{"formula": "Zr2CuN", "space_group": "Cmcm", "property": "optical response and colour of a metal", "method": {"name": "r²SCAN", "program": "dft", "known_error": "In our tests on 21 metals, its reflectance near 633 nm missed the measured one by 4 percentage points in the median, but by 19 to 28 in copper, TiN and AuAl₂, and in an earlier test by 38 in VN."}, "notes": ["The spectrum is that of independent particles, without local fields or spin–orbit coupling. The free electrons' damping isn't calculated, but taken as 0.1 eV. The transitions between bands are smeared by 0.1 eV, and their lifetimes, which would smooth peaks and dips, are left out.", "A reflectance is a flat surface's at normal incidence, and the colour is that of its mirror reflection in daylight. They and ε are means over polarisations. The film is free-standing and has that mean ε, and the sunlight is AM1.5G. The sphere is far smaller than the wavelength, and a value for a range is a mean over photon energy.", "r²SCAN puts the filled d bands of Cu too high, so any transitions from them begin too low, in a true metal by some tenths of an eV.", "The lowest plasmon is taken as the first energy at which ε₁ rises through zero with an ε₂ under 2, or under 5 if that zero is sharp. The strongest peak of energy loss can lie far higher. Over 8 eV ε₁ often grazes zero, so the plasmon can be many eV wide, and another zero could have counted. Its energy hasn't been tested against measurement."], "structure": {"cell": {"a": 3.247, "b": 16.5, "c": 4.465}, "sites": [["Zr", "4c", 0, 0.0983, 0.25], ["Zr", "4c", 0, 0.2902, 0.25], ["Cu", "4c", 0, 0.46, 0.25], ["N", "4c", 0, 0.6948, 0.25]], "relaxed_in": "r²SCAN", "starting_structure": "a calculated one from the Alexandria database"}, "values": {"unscreened_plasma_energy_of_free_electrons_eV": 3.38, "least_unscreened_plasma_energy_over_polarisations_eV": 2.72, "polarisation_of_plasmon_and_onset": "along a", "lowest_plasmon_eV": 14.99, "interband_onset_eV": null, "reflectance_percent": {"450 nm": 46, "550 nm": 52, "633 nm": 56, "650 nm": 58}, "permittivity_at_633_nm": {"ε1": -3.5, "ε2": 17}, "interband_ε2": {"0.5 eV": 38, "0.75 eV": 35, "1 eV": 33, "1.25 eV": 31, "1.5 eV": 28, "2 eV": 17, "3 eV": 10, "5 eV": 8.5}, "plasmonic_quality_−ε1/ε2_at_633_nm": 0.2, "colour_CIELAB": {"L*": 77, "a*": 0, "b*": 7, "C*": 7}, "sunlight_absorbed_by_an_opaque_piece_percent": 44, "daylight_through_a_10_nm_film_percent": 27, "width_of_hyperbolic_range_eV": 0.0, "absorption_of_a_small_sphere_in_water_um2_per_um3": {"400 to 700 nm": 18, "700 to 1350 nm": 4.6}, "mean_interband_ε2_from_800_to_2500_nm": 33}, "ground_state": {"method": "r²SCAN", "program": "dft", "energy_above_hull_meV_per_atom": 36, "magnetic_order": "none"}, "notes_on_the_results": {"notes": ["The free electrons' plasma energy is 3.38 eV (4.0 along a, 2.7 along b and 3.3 along c). The plasmon is given for light polarised along a, where the crystal conducts best. That polarisation's ε₁ first rises through zero at 0.74 eV, but with an ε₂ of 42 that is too damped to count as a plasmon. The lowest zero that is sharp, or has little loss, is the plasmon at 14.99 eV.", "Up to 8 eV, the mean ε₂ of the transitions between bands has a local peak of 9.5 at 4.8 eV. For light polarised along a, the ε₂ of the transitions between bands is already over 1 at 0.3 eV, the lowest energy that is looked at, so no onset is given. A clear window, in which it stays under 1 just above the plasmon, is looked for only where the plasmon lies under 5 eV.", "At 633 nm, by axis, ε is −5.5 + 14i along a, 2.7 + 18i along b and −7.7 + 20i along c. Depending on the polarisation, it reflects 57% along a, 50% along b and 62% along c, a contrast of 12 points.", "The absorption of a small sphere of it in water has no strong, clear peak between 0.5 and 5 eV, but rises to 50 μm² per μm³ by 5 eV. The sphere's plasmon needs ε₁ near −3.5 and a small ε₂.", "From 4.82 eV to 6.88 eV, ε₁ is negative for one polarisation and positive for another, and that is the widest of several such stretches. But to count as hyperbolic it has to be larger in size than ε₂ in both, and no such range is 0.05 eV wide. Within that stretch it comes nearest at 5.11 eV, where ε is 1.6 + 8.9i along a, 0.06 + 7.5i along b and −1.7 + 9.6i along c."]}, "run_times": {"this_property": ["r²SCAN single point with independent-particle optics (8 atoms, 480 k-points, 240-point k-mesh for the optics, 107 bands, k·p interpolation between the k-points): 70 s on 4 vCPUs (AMD EPYC)."]}}